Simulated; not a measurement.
{"formula": "Tl3CaCd2F9", "space_group": "P-3m1", "property": "orbital make-up of the electronic states", "method": {"name": "r²SCAN, with Löwdin's projections of the states", "program": "our DFT code", "known_error": "In our tests on 61 crystals, our DFT code and VASP agreed within 0.05 eV on a centre and 1 point on a share nine times in ten, but another choice of orbitals often changes a share by 10 to 60% of itself, and typically moves a centre by 0.1 eV, or by 0.3 for an early metal's d and 0.7 for a metal's p."}, "notes": ["Our DFT code projects the states on free atoms' orbitals, made orthogonal by Löwdin's method, and our own script averages over energy, so counts and shares are approximate.", "A shell's centre is the mean energy of the middle 80% of its filled states, over all its element's atoms, and its marks are the means around their 10% and 90% points. Its count includes its share of the bonds, so a formally empty shell has one too.", "What a shell has below the lowest energy that is counted, as in the 2s bands of N, O and F, is left out, so its count can be short.", "In our tests against measurement (in arXiv:1505.05245 and arXiv:2007.11150), r²SCAN put the d states of Zn and Cd 1.6 to 3.2 eV too high.", "Energies are from the valence-band top, and states are counted down to −12 eV, or −17 for Tl 6s and Cd 4d. A shell may have gaps between its marks, so its centre is a mean and needn't be a level. Weight in a distant band can pull a mark far out, and the centre too.", "The shares of the highest filled and the lowest empty state are means over any states that are degenerate with them. Those within 0.3 eV can differ, since a flatter band nearby can outweigh that state.", "The rest of the states lies in shells that aren't named, such as most elements' outer s, or in no orbital, as between the atoms. Most metals' empty p shells aren't projected on, so their neighbours' counts and shares take in part of that weight.", "The empty d shell of Ca is projected on for the shares, and not for the counts.", "The d shell of Ca is wide enough to take in part of the neighbours' states, so its weight in the filled states can be too high.", "These states are calculated without spin–orbit coupling, which would split Tl 6p.", "The remaining notes are on the crystal's structure and ground state.", "Without spin–orbit coupling, the gap in r²SCAN of a halide of Tl or Pb is typically about 10% too narrow.", "With spin–orbit coupling a gap in r²SCAN is usually too narrow, so it needn't be nearer the real one than the gap without."], "structure": {"cell": {"a": 6.248, "c": 7.674}, "sites": [["Tl", "1a", 0, 0, 0], ["Tl", "2d", "1/3", "2/3", 0.3126], ["Ca", "1b", 0, 0, 0.5], ["Cd", "2d", "1/3", "2/3", 0.83], ["F", "3e", 0.5, 0, 0], ["F", "6i", 0.1646, 0.8354, 0.6718]], "relaxed_in": "r²SCAN", "starting_structure": "a calculated one from the Alexandria database"}, "values": {"filled_shells": {"Tl 6s": {"electrons_per_atom": 1.9, "centre_eV": -1.8, "lower_mark_eV": -3.4, "upper_mark_eV": -0.1}, "Tl 6p": {"electrons_per_atom": 0.4, "centre_eV": -2.08, "lower_mark_eV": -3.7, "upper_mark_eV": -1.2}, "Cd 4d": {"electrons_per_atom": 9.9, "centre_eV": -4.79, "lower_mark_eV": -5.6, "upper_mark_eV": -1.9}, "F 2p": {"electrons_per_atom": 5.7, "centre_eV": -1.71, "lower_mark_eV": -3.6, "upper_mark_eV": -0.6}}, "shares_within_0.3_eV_of_the_valence_band_top_percent": {"F 2p": 60, "Tl 6s": 28, "Cd 4d": 10, "the rest": 1}, "shares_within_0.3_eV_of_the_conduction_band_bottom_percent": {"Tl 6p": 68, "F 2p": 8, "Ca 3d": 3, "Tl 6s": 1, "the rest": 19}, "shares_of_the_highest_filled_state_percent": {"F 2p": 52, "Tl 6s": 47, "Cd 4d": 1}, "shares_of_the_lowest_empty_state_percent": {"Tl 6p": 69, "F 2p": 7, "Ca 3d": 4, "the rest": 19}}, "ground_state": {"method": "r²SCAN", "program": "our DFT code", "energy_above_hull_meV_per_atom": 19, "magnetic_order": "none"}, "run_times": {"this_property": ["Our DFT code, r²SCAN single point with density of states, 2 runs (15 atoms, 100 k-points, 800-point k-mesh for the density of states): 10 to 22 s each on 16 vCPUs.", "Of these, the runs added for the analysis of the shells (methods run: r²SCAN) used 5.9 vCPU-minutes.", "Of these, the runs added for the analysis of the band edges (methods run: r²SCAN) used 2.7 vCPU-minutes.", "A calculation may also rest on runs that weren't added for it."]}}